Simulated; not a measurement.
{"formula": "Cd5TeS4", "space_group": "R3m", "property": "surface energy and band edges", "of": {"face": "(1 1 -2 0)", "termination": "Cd5TeS4, with Cd5TeS4 at 2.11 Å beneath it as cut"}, "method": {"name": "r²SCAN+rVV10 on a slab, with HSE06 for the band edges that are marked so", "program": "dft", "known_error": "In our tests on ten faces, ionisation energies were on average 0.4 eV off in HSE06 and 0.8 in r²SCAN, and up to 1.1 and 1.7 too low (MgO), and seven faces' affinities 0.3 and 0.4 eV off on average, and up to 0.9 and 1.2; the surface energy is untested."}, "notes": ["The cut breaks 6.3 Cd–S (2.56 Å) and 1.6 Cd–Te (2.74 Å) bonds per nm², for the two new faces together.", "The slab is bare and stoichiometric. A learned potential (PET-OMat) chose its cut and starting positions, from which r²SCAN+rVV10 relaxed it, with its middle held. A reconstruction may have been missed.", "The remaining notes are on the crystal's structure and ground state.", "With spin–orbit coupling a gap in r²SCAN+rVV10 is usually too narrow, so it needn't be nearer the real one than the gap without."], "caution": "Some of these results are doubtful; see the notes after them.", "values": {"surface_energy_J_per_m2": 0.45, "ionisation_energy_eV": 5.02, "electron_affinity_eV": 4.87, "ionisation_energy_hse06_eV": 5.23, "electron_affinity_hse06_eV": 4.62, "gap_at_face_eV": 0.15, "tensile_surface_stress_averaged_over_directions_N_per_m": 0.3, "outer_atoms_move_out_from_slab_middle_A": {"S": {"least": -0.04, "greatest": 0.08}, "Cd": {"least": -0.66, "greatest": -0.07}, "Te": 0.82}}, "structure": {"cell": {"a": 4.226, "c": 51.896}, "sites": [["Cd", "3a", 0, 0, 0], ["Cd", "3a", 0, 0, 0.1909], ["Cd", "3a", 0, 0, 0.3966], ["Cd", "3a", 0, 0, 0.5883], ["Cd", "3a", 0, 0, 0.7938], ["Te", "3a", 0, 0, 0.6425], ["S", "3a", 0, 0, 0.0485], ["S", "3a", 0, 0, 0.2399], ["S", "3a", 0, 0, 0.4456], ["S", "3a", 0, 0, 0.8427]], "relaxed_in": "r²SCAN+rVV10", "starting_structure": "a calculated one from the Alexandria database", "slab": {"atoms": 80, "thickness_A": 16.9, "surface_cell": {"a": 7.32, "b": 17.47, "gamma": 82.0}}}, "ground_state": {"method": "r²SCAN+rVV10", "program": "dft", "energy_above_hull_meV_per_atom": 33, "magnetic_order": "none"}, "notes_on_the_results": {"notes": ["The values leave out spin–orbit coupling, which takes the crystal's gap from 0.15 to 0.00 eV, and can move both band edges. If it inverts the bands, the real face may have states that cross the gap.", "The remaining notes are on the crystal's structure and ground state.", "Another structure of this formula, one from the Materials Project in space group I-4m2, lies 10 meV per atom below the crystal.", "In r²SCAN+rVV10, a gap as narrow as this crystal's is often half the real one, or less."]}, "run_times": {"this_property": ["The learned potential PET-OMat, first guess at the structure, which DFT may not use (10 atoms): 8 s on 4 vCPUs (Intel Xeon).", "The learned potential PET-OMat, screening and relaxations of candidate slabs, 3 runs (at most 128 atoms): from 46 s (1 face) to 5.6 min (15 faces) on 16 vCPUs (AMD EPYC), summing to 7.9 min.", "r²SCAN+rVV10 relaxation in a fixed cell, 7 runs (cell with vacuum): from 61 s (50 atoms, 6 k-points, 4 steps) to 4.2 min (80 atoms, 15 k-points, 4 steps) on 16 vCPUs (AMD EPYC), summing to 17 min.", "r²SCAN+rVV10 single point, 17 runs: from 12 s (10 atoms, 112 k-points) to 5.5 min (80 atoms, 32 k-points, cell with vacuum) on 16 vCPUs, summing to 29 min.", "r²SCAN+rVV10 single point, 2 runs (10 atoms): 30 s (128 k-points) and 44 s (136 k-points) on 4 vCPUs (AMD EPYC).", "r²SCAN+rVV10 single point (160 atoms, 16 k-points, cell with vacuum): 10 min on 32 vCPUs (AMD EPYC).", "r²SCAN+rVV10 single point with band energies, 3 runs (80 atoms, cell with vacuum): from 3.6 min (7 k-points, bands at 15 k-points) to 8.4 min (32 k-points, bands at 17 k-points) on 16 vCPUs (AMD EPYC), summing to 16 min.", "r²SCAN+rVV10 single point with band energies, 2 runs (10 atoms, bands at 1 k-point): 13 s (64 k-points) and 16 s (100 k-points) on 4 vCPUs (AMD EPYC).", "HSE06 single point, 4 runs: from 24 s (10 atoms, 64 k-points) to 10 min (50 atoms, 6 k-points, cell with vacuum) on 16 vCPUs (AMD EPYC), summing to 18 min.", "HSE06 single point with band energies (10 atoms, 64 k-points, bands at 3 k-points): 55 s on 16 vCPUs (AMD EPYC).", "Together these used 29 vCPU-hours.", "These runs were for 4 cuts of its faces together."]}}